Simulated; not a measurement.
{"formula": "SiP", "space_group": "Cmc2_1", "property": "formation and cohesive energy", "units": {"formation energy": "eV per atom", "cohesive energy": "eV per atom"}, "notes": ["The measured volume is a single paper's, mostly at room temperature, and other papers' can differ from it by 1 or 2%.", "These energies are for 0 K, without zero-point motion, and without spin–orbit coupling unless their method names it.", "The starting structure is a measured one from the Crystallography Open Database, with 24 atoms in the primitive cell.", "A method without structure_from relaxed the crystal itself. Its time sums all of its runs on this crystal, with any search of magnetic orders. A method with structure_from starts from that ground state, whose runs its time leaves out, and so does one with relaxed_again_from, which then relaxes the crystal by its own method. Runs on elements and free atoms, which many crystals share, are mostly left out too. Machines differ, so like runs' times can differ severalfold. K-points are counted before symmetry."], "caution": "Some of these results are doubtful; see the notes after them.", "calculated": {"learned potentials": [{"method": "MACE-MPA-0 (a learned potential that was trained on PBE), at its own relaxed structure and not DFT's", "program": "UPET 0.3.1; MACE 0.3.16; ASE 3.30", "values": {"formation energy": -0.173}, "vCPU_hours": 0.33, "longest_run": "The learned potentials MACE-MPA-0, PET-MAD, PET-OMat and PET-OMATPES, relaxation in each (24 atoms): 47 s on 4 vCPUs (Intel Xeon)", "time_is_shared_with": ["PET-MAD", "PET-OMATPES"]}, {"method": "PET-MAD (a learned potential that was trained on r²SCAN), at its own relaxed structure and not DFT's", "program": "UPET 0.3.1; MACE 0.3.16; ASE 3.30", "values": {"formation energy": -0.172}, "vCPU_hours": 0.33, "longest_run": "The learned potentials MACE-MPA-0, PET-MAD, PET-OMat and PET-OMATPES, relaxation in each (24 atoms): 47 s on 4 vCPUs (Intel Xeon)", "time_is_shared_with": ["PET-OMATPES", "MACE-MPA-0"]}, {"method": "PET-OMATPES (a learned potential that was trained on r²SCAN), at its own relaxed structure and not DFT's", "program": "UPET 0.3.1; MACE 0.3.16; ASE 3.30", "values": {"formation energy": -0.173}, "vCPU_hours": 0.33, "longest_run": "The learned potentials MACE-MPA-0, PET-MAD, PET-OMat and PET-OMATPES, relaxation in each (24 atoms): 47 s on 4 vCPUs (Intel Xeon)", "time_is_shared_with": ["PET-MAD", "MACE-MPA-0"]}], "the local density approximation": [{"method": "LDA", "program": "our DFT code", "notes": ["Its PAW files were made for PBE, and in tests two programs' LDA formation energies typically differed by 0.01 eV per atom, and by 0.02 in oxides."], "values": {"formation energy": -0.144}, "volume_above_measured_percent": -5.8, "vCPU_hours": 0.8, "longest_run": "Our DFT code, LDA relaxation (24 atoms, 81 k-points, 6 steps): 83 s on 16 vCPUs (Intel Xeon)"}], "GGAs": [{"method": "AM05", "program": "VASP 6.6.1", "caution": "Some of these results are doubtful; see the notes after them.", "values": {"formation energy": -0.173}, "volume_above_measured_percent": 65.0}, {"method": "BLYP", "program": "our DFT code", "caution": "Some of these results are doubtful; see the notes after them.", "values": {"formation energy": -0.176}, "volume_above_measured_percent": 74.9, "vCPU_hours": 1.0, "longest_run": "Our DFT code, BLYP relaxation, unconverged (24 atoms, 20 k-points, 30 steps): 6.8 min on 4 vCPUs (Intel Xeon)"}, {"method": "PBE", "program": "VASP 6.6.1", "values": {"formation energy": -0.173}, "volume_above_measured_percent": 14.7}, {"method": "PBE", "program": "our DFT code", "values": {"formation energy": -0.173}, "volume_above_measured_percent": 16.6, "vCPU_hours": 0.5, "longest_run": "Our DFT code, PBE relaxation (24 atoms, 20 k-points, 13 steps): 2.6 min on 4 vCPUs (Intel Xeon)"}, {"method": "PBEsol", "program": "our DFT code", "values": {"formation energy": -0.151}, "volume_above_measured_percent": -1.5, "vCPU_hours": 0.44, "longest_run": "Our DFT code, PBEsol relaxation (24 atoms, 20 k-points, 9 steps): 80 s on 4 vCPUs (AMD EPYC)"}, {"method": "PBEsol", "program": "VASP 6.6.1", "values": {"formation energy": -0.151}, "volume_above_measured_percent": -1.6}, {"method": "revPBE", "program": "our DFT code", "caution": "Some of these results are doubtful; see the notes after them.", "values": {"formation energy": -0.188}, "volume_above_measured_percent": 49.9, "vCPU_hours": 1.0, "longest_run": "Our DFT code, revPBE relaxation (24 atoms, 20 k-points, 25 steps): 5.6 min on 4 vCPUs (Intel Xeon)"}, {"method": "RPBE", "program": "our DFT code", "caution": "Some of these results are doubtful; see the notes after them.", "values": {"formation energy": -0.19}, "volume_above_measured_percent": 36.7, "vCPU_hours": 0.86, "longest_run": "Our DFT code, RPBE relaxation (24 atoms, 20 k-points, 23 steps): 4.7 min on 4 vCPUs (Intel Xeon)"}], "GGAs with dispersion forces": [{"method": "BEEF-vdW", "program": "VASP 6.6.1", "values": {"formation energy": -0.169}, "volume_above_measured_percent": 8.4}, {"method": "optB86b-vdW", "program": "VASP 6.6.1", "values": {"formation energy": -0.15}, "volume_above_measured_percent": -0.5}, {"method": "optB88-vdW", "program": "VASP 6.6.1", "values": {"formation energy": -0.151}, "volume_above_measured_percent": 1.7}, {"method": "PBE+D3", "program": "our DFT code", "values": {"formation energy": -0.148}, "volume_above_measured_percent": -4.8, "vCPU_hours": 0.39, "longest_run": "Our DFT code, PBE+D3 relaxation (24 atoms, 20 k-points, 8 steps): 72 s on 4 vCPUs (AMD EPYC)"}, {"method": "rev-vdW-DF2", "program": "VASP 6.6.1", "values": {"formation energy": -0.149}, "volume_above_measured_percent": -0.5}, {"method": "revPBE+D3", "program": "our DFT code", "values": {"formation energy": -0.132}, "volume_above_measured_percent": -9.6, "vCPU_hours": 0.73, "longest_run": "Our DFT code, revPBE+D3 relaxation (24 atoms, 20 k-points, 11 steps): 2.2 min on 4 vCPUs (Intel Xeon)"}, {"method": "rVV10", "program": "VASP 6.6.1", "values": {"formation energy": -0.141}, "volume_above_measured_percent": 2.1}, {"method": "vdW-DF-cx", "program": "VASP 6.6.1", "values": {"formation energy": -0.147}, "volume_above_measured_percent": -2.4}, {"method": "vdW-DF2", "program": "VASP 6.6.1", "values": {"formation energy": -0.144}, "volume_above_measured_percent": 10.2}, {"method": "vdW-DF3-opt2", "program": "VASP 6.6.1", "values": {"formation energy": -0.147}, "volume_above_measured_percent": -1.5}, {"method": "BEEF-vdW, with its ensemble's spread", "program": "VASP 6.6.1", "relaxed_again_from": "r²SCAN+rVV10", "uncertainty_of_the_calculation": {"formation energy": 0.04}, "values": {"formation energy": -0.169}}], "meta-GGAs": [{"method": "LAK", "program": "VASP 6.6.1", "values": {"formation energy": -0.174}, "volume_above_measured_percent": 6.6}, {"method": "MS2", "program": "VASP 6.6.1", "values": {"formation energy": -0.177}, "volume_above_measured_percent": 8.3}, {"method": "OFR2", "program": "VASP 6.6.1", "notes": ["In our tests this functional took one or more elements, which it isn't run on, to energies that seem too low by over 0.1 eV per atom. A compound could do the same."], "values": {"formation energy": -0.155}, "volume_above_measured_percent": 1.7}, {"method": "revTPSS", "program": "VASP 6.6.1", "notes": ["In our tests this functional took one or more elements, which it isn't run on, to energies that seem too low by over 0.1 eV per atom. A compound could do the same."], "values": {"formation energy": -0.181}, "volume_above_measured_percent": 6.7}, {"method": "r²SCAN", "program": "our DFT code", "values": {"formation energy": -0.182, "cohesive energy": 4.21}, "volume_above_measured_percent": 5.8, "vCPU_hours": 0.76, "longest_run": "Our DFT code, r²SCAN single point (24 atoms, 20 k-points, spin-polarised): 2.4 min on 4 vCPUs (Intel Xeon)"}, {"method": "r²SCAN", "program": "VASP 6.6.1", "values": {"formation energy": -0.181, "cohesive energy": 4.22}, "volume_above_measured_percent": 5.7}, {"method": "r²SCAN", "program": "ABINIT 10.8.3", "values": {"formation energy": -0.186}, "volume_above_measured_percent": 5.7}, {"method": "r²SCAN+D3", "program": "our DFT code", "values": {"formation energy": -0.173}, "volume_above_measured_percent": -0.6, "vCPU_hours": 0.92, "longest_run": "Our DFT code, r²SCAN+D3 single point (24 atoms, 20 k-points, spin-polarised): 94 s on 4 vCPUs (Intel Xeon)"}, {"method": "r²SCAN+D4", "program": "our DFT code", "values": {"formation energy": -0.175}, "volume_above_measured_percent": 0.6, "vCPU_hours": 0.65, "longest_run": "Our DFT code, r²SCAN+D4 single point (24 atoms, 20 k-points, spin-polarised): 95 s on 4 vCPUs (Intel Xeon)"}, {"method": "r²SCAN+rVV10", "program": "our DFT code", "values": {"formation energy": -0.172, "cohesive energy": 4.35}, "volume_above_measured_percent": 0.7, "vCPU_hours": 1.1, "longest_run": "Our DFT code, r²SCAN+rVV10 single point (24 atoms, 20 k-points, spin-polarised): 3.0 min on 4 vCPUs (Intel Xeon)"}, {"method": "r²SCAN-L", "program": "VASP 6.6.1", "notes": ["In our tests this functional took one or more elements, which it isn't run on, to energies that seem too low by over 0.1 eV per atom. A compound could do the same."], "values": {"formation energy": -0.164}, "volume_above_measured_percent": 4.6}, {"method": "SCAN", "program": "VASP 6.6.1", "values": {"formation energy": -0.18}, "volume_above_measured_percent": 3.9}], "hybrid functionals": [{"method": "B3LYP", "program": "our DFT code", "caution": "Some of these results are doubtful; see the notes after them.", "values": {"formation energy": -0.194}, "volume_above_measured_percent": 77.9, "vCPU_hours": 63, "longest_run": "Our DFT code, B3LYP relaxation (24 atoms, 20 k-points, 28 steps): 3.0 h on 16 vCPUs (Intel Xeon)"}, {"method": "HSE06", "program": "our DFT code", "values": {"formation energy": -0.191}, "volume_above_measured_percent": 12.6, "vCPU_hours": 7.5, "longest_run": "Our DFT code, HSE06 relaxation (24 atoms, 20 k-points, 7 steps): 16 min on 16 vCPUs (Intel Xeon)"}, {"method": "HSE06", "program": "VASP 6.6.1", "values": {"formation energy": -0.19}, "volume_above_measured_percent": 13.0}, {"method": "HSE06+D3", "program": "our DFT code", "values": {"formation energy": -0.165}, "volume_above_measured_percent": -6.5, "vCPU_hours": 5.0, "longest_run": "Our DFT code, HSE06+D3 relaxation (24 atoms, 20 k-points, 7 steps): 11 min on 16 vCPUs (AMD EPYC)"}, {"method": "HSEsol", "program": "our DFT code", "values": {"formation energy": -0.175}, "volume_above_measured_percent": 0.7, "vCPU_hours": 3.5, "longest_run": "Our DFT code, HSEsol relaxation (24 atoms, 20 k-points, 7 steps): 8.6 min on 16 vCPUs (AMD EPYC)"}, {"method": "PBE0", "program": "our DFT code", "values": {"formation energy": -0.191}, "volume_above_measured_percent": 12.7, "vCPU_hours": 7.8, "longest_run": "Our DFT code, PBE0 relaxation (24 atoms, 20 k-points, 7 steps): 18 min on 16 vCPUs (Intel Xeon)"}, {"method": "r²SCAN0", "program": "our DFT code", "values": {"formation energy": -0.196}, "volume_above_measured_percent": 5.4, "vCPU_hours": 3.2, "longest_run": "Our DFT code, r²SCAN0 relaxation (24 atoms, 20 k-points, 5 steps): 7.5 min on 16 vCPUs (AMD EPYC)"}, {"method": "r²SCANh", "program": "our DFT code", "values": {"formation energy": -0.188}, "volume_above_measured_percent": 5.7, "vCPU_hours": 3.0, "longest_run": "Our DFT code, r²SCANh relaxation (24 atoms, 20 k-points, 5 steps): 6.2 min on 16 vCPUs (AMD EPYC)"}], "the RPA": [{"method": "RPA", "program": "VASP 6.6.1", "structure_from": "r²SCAN+rVV10", "uncertainty_of_the_calculation": {"formation energy": 0.03, "cohesive energy": 0.05}, "notes": ["The RPA's orbitals, r²SCAN's and not PBEsol's, were chosen here partly because they matched measured energies and volumes slightly better, in tests that may have included this crystal."], "values": {"formation energy": -0.18, "cohesive energy": 4.09}}], "quantum Monte Carlo and coupled clusters": [{"method": "diffusion Monte Carlo", "program": "QMCPACK 4.4.0; Quantum ESPRESSO 7.5", "structure_from": "r²SCAN+rVV10", "uncertainty_of_the_calculation": {"cohesive energy": 0.07}, "values": {"cohesive energy": 4.14}}]}, "without_a_value": [{"methods": ["AFQMC on cohesion"], "why": "Our set-up doesn't run it: Its cell has over 96 electrons to be walked, which is too many for the memory that a run is given here, in the larger basis that a cohesive energy needs."}], "notes_on_the_results": {"notes_on_several_methods": [{"methods": ["LDA", "AM05", "BLYP", "PBE", "PBEsol", "revPBE", "RPBE", "BEEF-vdW", "optB86b-vdW", "optB88-vdW", "PBE+D3", "rev-vdW-DF2", "revPBE+D3", "rVV10", "vdW-DF-cx", "vdW-DF2", "vdW-DF3-opt2", "LAK", "MS2", "OFR2", "revTPSS", "r²SCAN in our DFT code", "r²SCAN in VASP 6.6.1", "r²SCAN+D3", "r²SCAN+D4", "r²SCAN+rVV10", "r²SCAN-L", "B3LYP", "HSE06 in our DFT code", "HSE06+D3", "HSEsol", "PBE0", "r²SCAN0", "r²SCANh"], "note": "Its formation energy is from Si (space group Fd-3m) and black P (space group Cmce; measured enthalpies usually start from red P or else from white P, which lies higher)."}, {"methods": ["AM05", "BLYP", "PBE in our DFT code", "revPBE", "RPBE", "B3LYP"], "note": "Its relaxation moved far from the starting structure, so its bonding may differ from the real crystal's."}, {"methods": ["AM05", "BLYP", "revPBE", "RPBE", "B3LYP"], "note": "Its layers, chains or molecules are all but unbound in this functional, so its volume probably depends on where the relaxation stopped."}]}}